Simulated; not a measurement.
{"formula": "Nb5B2Sb", "space_group": "I4/mcm", "property": "relaxed structure and formation energy", "method": {"name": "r²SCAN", "program": "dft", "known_error": "On alloys and other crystals with few anions or none in our tests, it missed measured formation enthalpies by 0.05 eV per atom and volumes by 1.5% on average. Its competing phases and elements may have used any of our builds. Put on one zero, their energies agreed within 0.13 meV per atom in nine of ten, but about one magnetic run in fifty ended in another state."}, "notes": ["A learned potential took the relaxation's first steps, and DFT finished it. No distortion of lower symmetry was looked for, except any that an order of spins or orbitals brings, so the crystal may be unstable against one.", "The values with spin–orbit coupling rest on a further run, with no atom moved. All the others leave it out.", "The hull is built from a list of measured and predicted phases of these elements, in the same method. Most of those were relaxed by a learned potential and then loosely by DFT, which in a few left the potential's cell as it was.", "In our tests the cohesive energies of 22 transition metals missed by 0.4 eV per atom on average, and a compound carries its elements' errors in proportion.", "The states at the Fermi level are averaged over about 0.1 eV.", "A label such as Nb1 counts that element's sites, in the structure's order.", "Our list of phases has no other structure of this formula, so none was compared."], "values": {"formation_energy_eV_per_atom": -0.555, "energy_above_hull_meV_per_atom": 52, "cohesive_energy_eV_per_atom": 6.44, "band_gap_eV": 0.0, "states_at_fermi_level_per_eV_per_atom": 0.28, "unenhanced_sommerfeld_coefficient_mJ_per_K2_per_mol_of_atoms": 0.66, "density_g_per_cm3": 8.25, "volume_Å3_per_atom": 15.3, "magnetic_order": "none", "formation_energy_with_spin_orbit_eV_per_atom": -0.556, "band_gap_with_spin_orbit_eV": 0.0, "states_at_fermi_level_with_spin_orbit_per_eV_per_atom": 0.28, "dimensions_of_bonding": 3, "is_polar": false, "nearest_neighbours_Å": {"B–B": 2.21, "Nb–B": 2.42, "Nb–Sb": 2.79}, "neighbours": {"Nb1": "4 B at 2.54 Å, 8 Nb at 2.86 Å and 2 Sb at 3.00 Å", "Nb2": "3 B (2 at 2.42 and 1 at 2.49 Å), 2 Sb at 2.79 Å and 11 Nb at 2.86 to 3.54 Å", "B": "1 B at 2.21 Å and 8 Nb (4 at 2.42, 2 at 2.49 and 2 at 2.54 Å)", "Sb": "10 Nb (8 at 2.79 and 2 at 3.00 Å)"}, "lowest_mixture_of_other_formulas": [{"formula": "NbB", "space_group": "Cmcm", "share_of_atoms": 0.5, "formation_energy_eV_per_atom": -0.851, "structure_is_from": "the Materials Project"}, {"formula": "Nb3Sb", "space_group": "Pm-3n", "share_of_atoms": 0.5, "formation_energy_eV_per_atom": -0.364, "structure_is_from": "the Materials Project"}], "energy_above_that_mixture_meV_per_atom": 52}, "structure": {"cell": {"a": 6.392, "c": 11.981}, "sites": [["Nb", "4c", 0, 0, 0], ["Nb", "16l", 0.1636, 0.6636, 0.1307], ["B", "8h", 0.378, 0.878, 0], ["Sb", "4a", 0, 0, 0.25]], "relaxed_in": "r²SCAN", "before_relaxation": {"source": "a calculated one from the Alexandria database", "space_group": "I4/mcm", "cell": {"a": 6.418, "c": 12.049}, "sites": [["Nb", "4c", 0, 0, 0], ["Nb", "16l", 0.1631, 0.6631, 0.1308], ["B", "8h", 0.3782, 0.8782, 0], ["Sb", "4a", 0, 0, 0.25]]}}, "notes_on_the_results": {"notes": ["The formation energy is relative to bcc Nb, α-rhombohedral B and rhombohedral Sb.", "No lower state came from starting with parallel spins.", "It has no gap, as the valence and conduction bands overlap, by at least 0.67 eV.", "With spin–orbit coupling it has no gap, as the valence and conduction bands overlap by at least 0.65 eV. Without it there is none, as they overlap by at least 0.67 eV. The two overlaps come from different k-points, so a change in them needn't all be the coupling's."]}, "run_times": {"relaxation_and_ground_state": ["The learned potential PET-MAD, first guess at the structure, which DFT may not use (16 atoms): 15 s on 4 vCPUs (AMD EPYC).", "r²SCAN single point, 5 runs (16 atoms): from 15 s (147 k-points, light settings) to 33 s (432 k-points) on 4 vCPUs (Intel Xeon), summing to 2.0 min.", "r²SCAN relaxation (16 atoms, 147 k-points, 6 steps): 9 s on 16 vCPUs (AMD EPYC).", "r²SCAN single point with band energies, 2 runs (16 atoms, 200 k-points): 9 s (bands at 100 k-points) and 29 s (bands at 303 k-points) on 16 vCPUs (AMD EPYC).", "r²SCAN single point with band energies, 2 runs (16 atoms, 200 k-points): 24 s (bands at 11 k-points) and 36 s (bands at 25 k-points) on 4 vCPUs (Intel Xeon).", "r²SCAN single point with density of states (16 atoms, 75 k-points, 600-point k-mesh for the density of states): 7 s on 16 vCPUs (AMD EPYC).", "r²SCAN+SOC single point with density of states (16 atoms, 75 k-points, 600-point k-mesh for the density of states): 20 s on 16 vCPUs (AMD EPYC).", "r²SCAN+SOC single point with band energies (16 atoms, 75 k-points, bands at 11 k-points): 10 s on 16 vCPUs (AMD EPYC).", "Together these used 35 vCPU-minutes."]}}